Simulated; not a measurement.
{"material": "AlN with Ca on 16.7% of the cation sites and Sn on 16.7% of the cation sites, stress-free", "series": ["AlN with 8 Ca on cation sites and 8 X on cation sites, in a cell of 48 formula units, stress-free: the element X changes", "AlN with 8 X on cation sites and 8 Sn on cation sites, in a cell of 48 formula units, stress-free: the element X changes", "AlN with n Ca on cation sites and n Sn on cation sites, in a cell of 48 formula units, stress-free: the number n changes"], "method": "Plane-wave PAW DFT in our DFT code, with static nuclei, in a neutral periodic cell of 48 formula units, Al32Ca8Sn8N48. Structures were searched with the learned potential PET-MAD, which also proposed the steps, and relaxed on r²SCAN+rVV10's forces at the k-point (¼, ¼, ¼). Values in r²SCAN, PBEsol and LDA are each relaxed again in that functional, on its own lattice, and HSE06's are single points on the r²SCAN+rVV10 structures. Energies, gaps and charges are taken on four k-points that include Γ, after a search for lower electronic states, which also tries spin in the main method, and in the others if the gap is narrow. A gap is between the last filled and the first empty level there, a defect's included. The smooth cutoff is centred at 570 eV, or 510 eV in HSE06. The cell's size and c/a are free, and it keeps its hexagonal or cubic shape. The cations are in one fixed quasi-random arrangement. Coordinations are Hoppe's effective ones, with their weighted bond lengths. The layered structure is the wurtzite's own cell, relaxed with each column's mean buckling held at zero, so it needn't be a minimum. Rock salt and zinc blende have a quasi-random arrangement of their own. Two cells' levels are lined up by the mean electrostatic potential at their N atoms. There is no vibrational, surface or interface energy.", "known_errors": ["The checks against measurements give mean differences, for r²SCAN+rVV10 unless another method is named. Our marks were set beforehand. A value's is in brackets, and changes between compositions or stresses have to be within 50% of their size, with 80% going the right way.", "The lattice constant a, against AlScN and GaScN films: 0.8% off on 13 values (mark 1%); the changes are 31% off; 9 of 9 go the right way. This met our marks.", "The ratio c/a, against AlScN, AlBN, GaScN and ZnMgO films: 0.9% off on 20 values (mark 1.5%); the changes are 33% off; 12 of 12 go the right way. This met our marks.", "The HSE06 gap, against AlScN, AlBN, AlYN and ZnMgO films: 12% off on 13 values (mark 10%); the changes are 39% off; 7 of 8 go the right way. This missed our marks.", "The dopant's share past which rock salt is lower than wurtzite, against where it first appears in films: 33% off on 4 values (mark 25%). This missed our marks. It's 49% against 35 to 40% in AlScN, 37% against 58% in ZnMgO, and 19% against 30% in AlCrN.", "Other dopants weren't checked, nor the effects of vacancies or strain.", "VASP's r²SCAN+rVV10 differs by 1% on 7 energies (of 339 meV per formula unit on average).", "In undoped crystals, on 33 energies (of 350 meV per formula unit on average), the differences from the RPA are 3% for r²SCAN+rVV10, 5% for r²SCAN, 9% for PBEsol, 6% for LDA and 4% for HSE06.", "A doped cell's stress-free phases are searched twice, the second time harder. So a lower form may remain.", "Another quasi-random arrangement of the dopants changed 36 energies between phases by 5% on average, and 27 meV per formula unit at most."], "energy_over_the_wurtzite_phase_meV_per_formula_unit": {"layered hexagonal (held flat)": {"r²SCAN+rVV10": 246.3, "r²SCAN": 257.5, "PBEsol": 207.7, "LDA": 204.0, "HSE06": 251.1, "methods_agree_on_the_sign": "yes"}, "rock salt": {"r²SCAN+rVV10": 330.3, "r²SCAN": 372.3, "PBEsol": 256.7, "LDA": 243.5, "HSE06": 354.5, "methods_agree_on_the_sign": "yes"}, "zinc blende": {"r²SCAN+rVV10": 37.7, "r²SCAN": 37.8, "PBEsol": 34.2, "LDA": 34.7, "HSE06": 40.0, "methods_agree_on_the_sign": "yes"}}, "lowest_of_these": {"r²SCAN+rVV10": "wurtzite", "r²SCAN": "wurtzite", "PBEsol": "wurtzite", "LDA": "wurtzite", "HSE06": "wurtzite"}, "changes": {"from": "AlN, stress-free", "the layered hexagonal (held flat) phase's energy over the wurtzite phase's, in meV per formula unit": {"r²SCAN+rVV10": 28.9, "r²SCAN": 30.1, "PBEsol": 23.0, "LDA": 22.8, "HSE06": 35.2, "methods_agree_on_the_sign": "yes"}, "the rock salt phase's energy over the wurtzite phase's, in meV per formula unit": {"r²SCAN+rVV10": 29.4, "r²SCAN": 30.1, "PBEsol": 48.0, "LDA": 49.5, "HSE06": 64.1, "methods_agree_on_the_sign": "yes"}, "the zinc blende phase's energy over the wurtzite phase's, in meV per formula unit": {"r²SCAN+rVV10": -10.2, "r²SCAN": -10.5, "PBEsol": -10.3, "LDA": -10.4, "HSE06": -12.3, "methods_agree_on_the_sign": "yes"}, "the wurtzite phase's gap, in eV": {"r²SCAN+rVV10": -3.5, "r²SCAN": -3.51, "PBEsol": -3.13, "LDA": -3.3, "HSE06": -3.46, "methods_agree_on_the_sign": "yes"}, "the wurtzite phase's last filled and first empty levels, in eV": {"HSE06": [1.34, -2.12]}}, "phases": {"wurtzite": {"search": "PET-MAD relaxed 51 starts, of which 51 kept this phase, and r²SCAN+rVV10 refined 2.", "r²SCAN+rVV10": {"a_A": 3.275, "c_A": 5.222, "c_over_a": 1.594, "mean_u": 0.3833, "least_and_most_buckling_of_a_column_A": [0.26, 0.79], "volume_per_cation_site_A3": 24.25, "by_element": {"Al": {"coordination": 3.9, "bond_A": 1.908, "bader_charge_e": 2.49}, "Ca": {"coordination": 4.0, "bond_A": 2.269, "bader_charge_e": 1.44}, "Sn": {"coordination": 4.0, "bond_A": 2.061, "bader_charge_e": 1.99}, "N": {"coordination": 3.5, "bond_A": 1.945, "bader_charge_e": -2.23}}}, "r²SCAN": {"a_A": 3.28, "c_A": 5.233}, "PBEsol": {"a_A": 3.281, "c_A": 5.228}, "LDA": {"a_A": 3.253, "c_A": 5.182}, "gap_eV": {"r²SCAN+rVV10": 1.39, "r²SCAN": 1.39, "PBEsol": 0.98, "LDA": 1.12, "HSE06": 2.17}}, "layered hexagonal (held flat)": {"r²SCAN+rVV10": {"a_A": 3.466, "c_A": 4.422, "c_over_a": 1.276, "mean_u": 0.5, "least_and_most_buckling_of_a_column_A": [0.0, 0.0], "volume_per_cation_site_A3": 23.01, "by_element": {"Al": {"coordination": 4.2, "bond_A": 1.966, "bader_charge_e": 2.5}, "Ca": {"coordination": 4.8, "bond_A": 2.265, "bader_charge_e": 1.41}, "Sn": {"coordination": 4.6, "bond_A": 2.104, "bader_charge_e": 2.09}, "N": {"coordination": 4.0, "bond_A": 2.011, "bader_charge_e": -2.25}}}, "r²SCAN": {"a_A": 3.471, "c_A": 4.433}, "PBEsol": {"a_A": 3.476, "c_A": 4.415}, "LDA": {"a_A": 3.449, "c_A": 4.372}, "gap_eV": {"r²SCAN+rVV10": 1.3, "r²SCAN": 1.3, "PBEsol": 0.83, "LDA": 0.93, "HSE06": 2.09}, "last_filled_and_first_empty_levels'_shifts_from_the_wurtzite_phase_eV": {"HSE06": [0.37, 0.3]}}, "rock salt": {"search": "PET-MAD relaxed 51 starts, of which 51 kept this phase, and r²SCAN+rVV10 refined 2.", "r²SCAN+rVV10": {"a_A": 4.314, "volume_per_cation_site_A3": 20.07, "by_element": {"Al": {"coordination": 5.1, "bond_A": 2.042, "bader_charge_e": 2.51}, "Sn": {"coordination": 5.7, "bond_A": 2.175, "bader_charge_e": 2.15}, "Ca": {"coordination": 5.8, "bond_A": 2.305, "bader_charge_e": 1.41}, "N": {"coordination": 5.0, "bond_A": 2.089, "bader_charge_e": -2.27}}}, "r²SCAN": {"a_A": 4.336}, "PBEsol": {"a_A": 4.31}, "LDA": {"a_A": 4.271}, "gap_eV": {"r²SCAN+rVV10": 2.22, "r²SCAN": 2.18, "PBEsol": 1.69, "LDA": 1.73, "HSE06": 3.05}, "last_filled_and_first_empty_levels'_shifts_from_the_wurtzite_phase_eV": {"HSE06": [0.17, 1.05]}}, "zinc blende": {"search": "PET-MAD relaxed 51 starts, of which 51 kept this phase, and r²SCAN+rVV10 refined 2.", "r²SCAN+rVV10": {"a_A": 4.596, "volume_per_cation_site_A3": 24.26, "by_element": {"Al": {"coordination": 3.9, "bond_A": 1.908, "bader_charge_e": 2.48}, "Sn": {"coordination": 4.0, "bond_A": 2.069, "bader_charge_e": 1.95}, "Ca": {"coordination": 4.0, "bond_A": 2.265, "bader_charge_e": 1.43}, "N": {"coordination": 3.5, "bond_A": 1.946, "bader_charge_e": -2.22}}}, "r²SCAN": {"a_A": 4.603}, "PBEsol": {"a_A": 4.602}, "LDA": {"a_A": 4.564}, "gap_eV": {"r²SCAN+rVV10": 1.54, "r²SCAN": 1.55, "PBEsol": 1.12, "LDA": 1.24, "HSE06": 2.35}, "last_filled_and_first_empty_levels'_shifts_from_the_wurtzite_phase_eV": {"HSE06": [-0.19, 0.0]}}}, "r²SCAN+rVV10_structure_of_the_wurtzite_phase": {"cell_A": [[9.825, 0.0, 0.0], [0.0, 11.345, 0.0], [0.0, 0.0, 10.444]], "fractional_positions": {"Al": "0.9948 0.0098 0.9951; 0.1658 0.2411 0.0017; 0.0021 0.1559 0.2471; 0.9939 0.0069 0.5017; 0.1543 0.2566 0.5031; 0.9950 0.1704 0.7468; 0.1563 0.4133 0.7453; 0.9900 0.6746 0.2634; 0.1595 0.9281 0.2549; 0.9920 0.4993 0.5159; 0.9883 0.6663 0.7435; 0.1568 0.9188 0.7486; 0.3280 0.1640 0.2595; 0.5053 0.4115 0.2554; 0.5078 0.2496 0.4940; 0.3353 0.4954 0.0135; 0.5058 0.7383 0.9948; 0.5130 0.9235 0.2628; 0.5200 0.7532 0.5039; 0.5115 0.9027 0.7423; 0.8354 0.2473 0.9885; 0.6707 0.1588 0.2591; 0.6746 0.9979 0.5022; 0.8338 0.2439 0.5049; 0.6706 0.1660 0.7354; 0.8330 0.4131 0.7433; 0.6603 0.4962 0.9967; 0.8352 0.9245 0.2629; 0.6759 0.5003 0.5088; 0.8301 0.7566 0.5115; 0.6739 0.6641 0.7452; 0.8402 0.9264 0.7435", "Ca": "0.1629 0.4039 0.2455; 0.3431 0.9908 0.9970; 0.3416 0.0017 0.4890; 0.3286 0.1576 0.7310; 0.5076 0.4127 0.7503; 0.3399 0.6870 0.7618; 0.6648 0.0045 0.9900; 0.8180 0.7635 0.9854", "Sn": "0.9958 0.4961 0.9919; 0.1544 0.7568 0.0012; 0.1566 0.7573 0.5050; 0.5004 0.2516 0.0061; 0.3377 0.6715 0.2364; 0.3304 0.4924 0.5050; 0.8335 0.4079 0.2549; 0.6755 0.6701 0.2540", "N": "0.9952 0.9981 0.1871; 0.1640 0.2166 0.1807; 0.9953 0.1685 0.4336; 0.1446 0.4205 0.4571; 0.0038 0.0104 0.6826; 0.1353 0.2618 0.6819; 0.0008 0.1741 0.9358; 0.1749 0.4098 0.9501; 0.9806 0.5227 0.1891; 0.1510 0.7580 0.2054; 0.9848 0.6589 0.4463; 0.1365 0.9196 0.4302; 0.9935 0.5009 0.6998; 0.1332 0.7596 0.6958; 0.0047 0.6598 0.9225; 0.1427 0.9206 0.9328; 0.3388 0.9955 0.2313; 0.5063 0.2461 0.2096; 0.3270 0.2047 0.4367; 0.5182 0.4195 0.4395; 0.3336 0.9556 0.7049; 0.5227 0.2354 0.6647; 0.3275 0.1813 0.9451; 0.4957 0.4253 0.9684; 0.3557 0.4967 0.1980; 0.5114 0.7643 0.1830; 0.3444 0.6756 0.4430; 0.5352 0.9013 0.4364; 0.3084 0.4968 0.6959; 0.5344 0.7492 0.6743; 0.3314 0.6604 0.9916; 0.5118 0.8775 0.9179; 0.6728 0.0017 0.2123; 0.8349 0.2381 0.1808; 0.6745 0.1659 0.4386; 0.8342 0.4119 0.4524; 0.6728 0.0007 0.6870; 0.8343 0.2500 0.6871; 0.6734 0.1929 0.9186; 0.8214 0.4104 0.9362; 0.6625 0.4943 0.1866; 0.8438 0.7642 0.2097; 0.6753 0.6605 0.4492; 0.8379 0.9181 0.4495; 0.6966 0.5101 0.6815; 0.8336 0.7549 0.6953; 0.6430 0.6427 0.9279; 0.8545 0.9408 0.9160"}}, "run_times": ["one phase's search with PET-MAD, and its r²SCAN+rVV10 relaxations in our DFT code, 6 runs (96 atoms): 131 to 337 s each on 8 vCPUs (AMD EPYC 9755, Intel Xeon).", "one route's r²SCAN+rVV10 relaxations and elastic bands in our DFT code, with starts and steps from PET-MAD (96 atoms): 595 s on 8 vCPUs (AMD EPYC 9755).", "r²SCAN+rVV10 single points in our DFT code, with a search for lower electronic states and Bader charges (96 atoms): 511 s on 8 vCPUs (AMD EPYC 9755).", "the phases, bands and saddle relaxed again in r²SCAN, in our DFT code, with steps from PET-MAD (96 atoms): 647 s on 8 vCPUs (AMD EPYC 9755).", "r²SCAN single points in our DFT code, with a search for lower electronic states (96 atoms): 111 s on 8 vCPUs (AMD EPYC 9755).", "the phases, bands and saddle relaxed again in PBEsol, in our DFT code, with steps from PET-MAD (96 atoms): 357 s on 8 vCPUs (AMD EPYC 9755).", "PBEsol single points in our DFT code, with a search for lower electronic states (96 atoms): 110 s on 8 vCPUs (AMD EPYC 9755).", "the phases, bands and saddle relaxed again in LDA, in our DFT code, with steps from PET-MAD (96 atoms): 328 s on 8 vCPUs (AMD EPYC 9755).", "LDA single points in our DFT code, with a search for lower electronic states (96 atoms): 73 s on 8 vCPUs (AMD EPYC 9755).", "HSE06 single points in our DFT code, with a search for lower electronic states (96 atoms): 76 s on one H100."]}